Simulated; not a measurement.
{"formula": "LaYSc4", "space_group": "Cmcm", "property": "Bader charges", "method": {"name": "r²SCAN, with Bader's analysis of the density", "program": "our DFT code", "known_error": "In our tests on over 100 crystals, our DFT code's and VASP's mean charges of an element differed by 0.01 e in the median, and by about 0.3 e at most, in perchlorates, where our DFT code's match a calculation with all the electrons."}, "notes": ["Sites are numbered by element in the order of the structure's list, and are given only where an element's atoms differ by 0.05 e or more.", "A Bader charge is not an oxidation state: in a salt it's usually smaller, and in an alloy it also counts how the atoms share the space.", "Our own script averages the atoms' charges, and gives any maximum of the density on a bond between two like atoms of a non-metal or metalloid to those atoms.", "Electrons between the atoms, as in an electride, count as an atom's unless the density has a maximum there."], "caution": "The crystal's structure or ground state is in some doubt; see the notes after the results.", "structure": {"cell": {"a": 6.58, "b": 18.801, "c": 5.441}, "sites": [["La", "4c", 0, 0.1224, 0.25], ["Y", "4c", 0, 0.6268, 0.25], ["Sc", "8g", 0.2455, 0.4582, 0.25], ["Sc", "8g", 0.2486, 0.2913, 0.25]], "relaxed_in": "r²SCAN", "starting_structure": "a calculated one from the Alexandria database"}, "values": {"mean_charges_e": {"La": -0.21, "Y": 0.64, "Sc": -0.11}, "charges_of_unlike_sites_e": {"Sc1": -0.13, "Sc2": -0.08}, "mean_basin_volumes_Å3": {"La": 34.8, "Y": 24.5, "Sc": 27.2}}, "ground_state": {"method": "r²SCAN", "program": "our DFT code", "energy_above_hull_meV_per_atom": 100, "magnetic_order": "antiferromagnetic"}, "notes_on_the_results": {"notes": ["The remaining notes are on the crystal's structure and ground state.", "DFT often gives a metal weak moments that the real one lacks, so this one's may not be real."]}, "run_times": {"this_property": ["Our DFT code, r²SCAN single point with Bader charges, 2 runs (24 atoms, 140 k-points, spin-polarised): 2.0 to 2.3 min each on 16 vCPUs (AMD EPYC)."]}}